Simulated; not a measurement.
{"formula": "MnGaSn", "space_group": "I4/mmm", "property": "altermagnetism and spin splitting", "method": {"name": "r²SCAN", "program": "dft", "known_error": "Its classing of a given order agreed with a second analysis for all 137 antiferromagnets in our tests, so it is as sure as the calculated order and structure."}, "notes": ["In the calculated order, spins are opposed in all of the Mn–Mn pairs at 3.01 Å and in none at 4.26 Å. The real crystal's pattern can be another.", "The values leave out spin–orbit coupling.", "The remaining notes are on the crystal's structure and ground state.", "r²SCAN puts grey tin, the reference for Sn, about 0.1 eV per atom too far below white tin, the metal (against the real difference in Mehl et al., arXiv:2010.07168). So a metal's formation energy can be about 0.1 eV too high for each Sn atom, as our fit to measured intermetallics also finds, with a wide scatter. That changes its energy above the hull only where elemental Sn is a competing phase.", "r²SCAN can give a metal moments that are too large, or that the real one lacks, and can choose the wrong order.", "r²SCAN's large moments on Mn made several metals' volumes over 5% too large in our tests."], "caution": "The crystal's structure or ground state is in some doubt; see the notes after the results.", "structure": {"cell": {"a": 4.257, "c": 12.514}, "sites": [["Mn", "4c", 0, 0.5, 0], ["Ga", "4e", 0, 0, 0.1315], ["Sn", "4e", 0, 0, 0.3495]], "relaxed_in": "r²SCAN", "starting_structure": "a calculated one from the Alexandria database"}, "values": {"is_altermagnet": false, "largest_spin_moment_within_a_sphere_μB": 3.63, "best_other_order_less_best_altermagnet_meV_per_magnetic_atom": -22}, "ground_state": {"method": "r²SCAN", "program": "dft", "energy_above_hull_meV_per_atom": 77, "magnetic_order": "antiferromagnetic", "kind_of_order_is_decided_in_this_method": false}, "notes_on_the_results": {"notes": ["It isn't an altermagnet, since a translation takes one spin's atoms to the other's, which makes the two spins' bands the same at every k-point. Of the orders that were searched, the best altermagnet lies 22 meV per Mn higher. That compares the best order of each sort on the structure and k-points of the search's rougher runs, and so leaves out what each gains by relaxing.", "The remaining notes are on the crystal's structure and ground state.", "The magnetic order is undecided, since the lowest states are too close to rank with confidence."]}}